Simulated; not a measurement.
{"formula": "BN", "space_group": "P6_3/mmc", "property": "point defect", "of": {"defect": "F on N's site"}, "method": {"name": "DD-RSH-CAM supercell at one k-point, with the atoms relaxed from where r²SCAN+rVV10 left them after a search in PBEsol, and corrected for its size", "program": "VASP 6.6.1, with our DFT code for the band gap and the permittivities, and pydefect 0.10.1 for the correction", "known_error": "This sort of defect wasn't checked systematically, but donors' levels deeper than 0.1 eV were 0.4 eV from measured ones on average, and anion vacancies' 0.2 eV; those tests had no relaxation in the hybrid. This method failed a later check on impurities of many sorts, though it would have passed without the cases in Ge. It missed 6 of 24 measured levels, and we allowed at most a fifth. With each missed one put at a band edge, it was off by 19% of the gap on average, and a guess of mid-gap by 28%. That leaves out 82 more, which it hadn't settled or hadn't been run for. Of the 17 in hosts other than Ge it missed 3, and was off by 14%, against that guess's 25%."}, "notes": ["Charges from +2 to −2 were calculated, in a supercell of 96 atoms whose images lie 9.9 Å apart. There, at one mean-value k-point, away from Γ, VASP relaxed 14 defect structures with PBEsol, and then, with r²SCAN+rVV10, the best at each charge that the defect held. A relaxation stops, often at its first step in the second functional, once it is predicted to gain under 4 meV more in the first or 8 meV in the second, and that gain is counted. One that runs out of steps may have up to 50 meV left. The size correction (after Kumagai and Oba) uses a static permittivity of 3.2 to 6.3 by axis.", "Only the nearest neighbours are listed, so longer bonds may be left out.", "The remaining notes are on the crystal's structure and ground state.", "The gap in r²SCAN+rVV10 is typically 20 to 30% too narrow, by our tests."], "caution": "Some of these results are doubtful; see the notes after them.", "structure": {"cell": {"a": 2.501, "c": 6.526}, "sites": [["B", "2c", "1/3", "2/3", 0.25], ["N", "2d", "1/3", "2/3", 0.75]], "relaxed_in": "r²SCAN+rVV10", "starting_structure": "a measured one from the Crystallography Open Database"}, "values": {"stable_charges": null, "transition_levels": null}, "ground_state": {"method": "r²SCAN+rVV10", "program": "our DFT code", "energy_above_hull_meV_per_atom": 0, "magnetic_order": "none"}, "notes_on_the_results": {"notes": ["The defect's levels aren't settled, since at a charge of −2 the whole cell rearranged. Started from the same rearrangement, the perfect supercell gains nothing that matters in PBEsol, so the rearrangement is the defect's own, and reaches too far for this cell. The study goes on without counting those runs of the defect, so none of the numbers below is settled. That leaves no calculated state at a charge of −2, though one there may be stable. It may lie far lower, so any formation energy below may be far too high, and any charge beyond those that were calculated is a guess.", "VASP then relaxed the perfect cell and five of the defect's structures in DD-RSH-CAM, on the same lattice but without dispersion forces. The perfect cell's atoms hardly moved. The valence-band top is the perfect cell's highest level, moved by r²SCAN's step from its k-point to the true top, and the gap of 6.7 eV is DD-RSH-CAM's by our DFT code. DD-RSH-CAM's share of exact exchange falls from 100% at short range to 26% at long range, which is the inverse of the crystal's electronic permittivity, and is half way between at 0.3 Å.", "As the Fermi level rises through the gap, the defect's charge goes from +2 to 0, then −1. (+2/0) lies 2.54 eV above the valence-band top and 4.19 eV below the conduction-band bottom. It takes more than one electron at once (negative U), and there the charge +1 lies 0.23 eV higher. (0/−1) lies 5.88 eV above the valence-band top and 0.86 eV below the conduction-band bottom.", "Counting from the valence-band top, the study from r²SCAN+rVV10's energies, in HSE06's gap of 5.5 eV, has (+2/0) at 1.79 eV; (0/−1) at 4.97 eV. That puts (+2/0) 3.73 eV and (0/−1) 0.55 eV below HSE06's conduction-band bottom.", "At a charge of +2, it has 3 B at 1.63 to 1.70 Å, where N had 3 B at 1.44 Å. At a charge of 0, it has 1 B at 1.33 Å, where N had 3 B at 1.44 Å (of which 2 B are now 2.43 Å away), and lies 1.4 Å off the site. At a charge of −1, with one unpaired electron and 54% of the atoms' spin on two B, it has 1 B at 1.33 Å, where N had 3 B at 1.44 Å (of which 2 B are now 2.51 Å away), and lies 1.6 Å off the site.", "The defect's own relaxation in DD-RSH-CAM gained 0.01 eV at +2, 0.06 eV at +1, 0.06 eV at 0 and 0.05 eV at −1.", "At a charge of +2 the defect can capture an electron from the conduction-band bottom, which frees 3.97 eV. Its luminescence isn't settled, since its levels aren't, so these numbers are only for information. The atoms then move, by 4.4 amu^½ Å in mass-weighted distance, and give 1.85 eV to phonons, so the emission peaks at 2.11 eV. Of that relaxation, 0.15 eV is the correction for the cell's size, mostly for the ions' polarisation beyond it. The motion and its forces are only those within the cell. By the forces that set off that motion, the phonons' mean energy is 31 meV, and so the Huang–Rhys factor is 60. That makes the band 0.56 eV wide at half its height in the cold, and 0.77 eV at 300 K. The two states' parabolas cross 0.60 eV up, which is the classical barrier to capture without light. Any error in DD-RSH-CAM's gap passes into these energies. This capture is at the level (+2/+1), 2.77 eV above the valence-band top and 3.97 eV below the conduction-band bottom. That isn't among the levels above, since the state at a charge of +1 misses being stable by 0.23 eV where it comes nearest. In that state, with one unpaired electron and 70% of the atoms' spin on one B, it has 2 B at 1.51 Å, where N had 3 B at 1.44 Å (of which 1 B is now 2.23 Å away), and lies 0.7 Å off the site.", "At a charge of −2 at least one starting structure didn't settle, or rearranged the whole cell, and is left out.", "These further numbers aren't settled. A state at a charge of −2 isn't counted, since the whole cell rearranged before the hybrid's own relaxation. If it is counted, then by DD-RSH-CAM's own states, at +2, +1, 0, −1 and −2, (0/−2) lies 0.93 eV below the conduction-band bottom.", "No functional gave this defect settled charges or levels, so there are none to compare."]}, "run_times": {"this_property": ["Our DFT code, r²SCAN DFPT permittivity and Born charges with their ground state (4 atoms, 324 k-points, further k-points of its own for the field's response): 16 s on 4 vCPUs (Intel Xeon).", "Our DFT code, RPA@r²SCAN dielectric matrix at one q-point with its ground state (4 atoms, 18 k-points, 317 empty bands, 150 eV screening cutoff): 2 s on 4 vCPUs (AMD EPYC).", "Our DFT code, DD-RSH-CAM single point (4 atoms, 192 k-points): 3 s on 16 vCPUs (AMD EPYC).", "Our DFT code, DD-RSH-CAM's screened stand-in single point with band energies (4 atoms, 192 k-points, bands at 6 k-points): 11 s on 16 vCPUs (AMD EPYC).", "Our DFT code, r²SCAN single point, 2 runs (4 atoms): 3 s (324 k-points) and 7 s (1,350 k-points) on 4 vCPUs.", "Our DFT code, r²SCAN single point with band energies, 4 runs (4 atoms): from 2 s (720 k-points, bands at 4 k-points) to 4 s (324 k-points, bands at 140 k-points) on 4 vCPUs, summing to 12 s.", "Our DFT code, HSE06 single point with band energies (4 atoms, 192 k-points, bands at 6 k-points): 12 s on 16 vCPUs (AMD EPYC).", "Our DFT code, r²SCAN DFPT Γ-point phonons, permittivity and Born charges with their ground state (4 atoms, 324 k-points, further k-points of its own for the field's response): 8 s on 4 vCPUs (Intel Xeon 6975P-C).", "pydefect, finite-size charge corrections, 21 runs: 2 to 3 s each on 4 vCPUs, summing to 48 s.", "Its runs, timed or not, include those on the perfect crystal, and the semilocal search for the defect's structures."]}}